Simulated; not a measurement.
{"formula": "La6Bi2AsTe3", "space_group": "C2/m", "property": "electric field gradients and quadrupole couplings", "method": {"name": "r²SCAN+rVV10", "program": "dft", "known_error": "In our tests on 74 crystals, 83 quadrupole couplings of various elements lay typically 10% from the measured ones, and within 25% four times in five, though small ones can be far off."}, "notes": ["The gradients are for atoms at rest. Vzz is the tensor's principal value of largest size. A coupling is the size of eQVzz/h, for the isotope's tabulated quadrupole moment Q (Stone, IAEA, INDC(NDS)-0833, 2021, and for Bi arXiv:2503.19488). A site's number counts its element's sites in the structure's order. The gradients are calculated with harder PAW data than usual, which can change the gradients at elements other than Bi by about a tenth.", "Spin–orbit coupling is left out, which can move the gradients at and beside Bi and Te. In our tests it moved some heavy elements' by next to nothing, and Bi's in Bi₂Se₃ by over half."], "caution": "Some of these results are doubtful; see the notes after them.", "structure": {"cell": {"a": 19.947, "b": 4.567, "c": 9.177, "beta": 103.19}, "sites": [["La", "4i", 0.157, 0, 0.0789], ["La", "4i", 0.1663, 0, 0.5828], ["La", "4i", 0.4989, 0, 0.2276], ["Bi", "4i", 0.3339, 0, 0.6667], ["As", "2a", 0, 0, 0], ["Te", "2c", 0, 0, 0.5], ["Te", "4i", 0.3299, 0, 0.1647]], "relaxed_in": "r²SCAN+rVV10", "starting_structure": "a calculated one from the Alexandria database"}, "values": {"sites": {"La1": {"Vzz_1e21_V_per_m2": -0.61, "asymmetry": 0.72, "isotope": "139La", "quadrupole_coupling_size_MHz": 3.02, "highest_NQR_line_MHz": 0.612}, "La2": {"Vzz_1e21_V_per_m2": 0.22, "asymmetry": 0.83, "isotope": "139La", "quadrupole_coupling_size_MHz": 1.08, "highest_NQR_line_MHz": 0.215}, "La3": {"Vzz_1e21_V_per_m2": -0.81, "asymmetry": 0.89, "isotope": "139La", "quadrupole_coupling_size_MHz": 4.01, "highest_NQR_line_MHz": 0.788}, "Bi": {"Vzz_1e21_V_per_m2": 3.64, "asymmetry": 0.14, "Vzz_axis": "at 59° to its shortest bond (to La)", "isotope": "209Bi", "quadrupole_coupling_size_MHz": 37.1, "highest_NQR_line_MHz": 6.18}, "As": {"Vzz_1e21_V_per_m2": -1.34, "asymmetry": 0.62, "isotope": "75As", "quadrupole_coupling_size_MHz": 10.1, "highest_NQR_line_MHz": 5.38}, "Te1": {"Vzz_1e21_V_per_m2": -4.65, "asymmetry": 0.2}, "Te2": {"Vzz_1e21_V_per_m2": 2.21, "asymmetry": 0.83}}}, "ground_state": {"method": "r²SCAN+rVV10", "program": "dft", "energy_above_hull_meV_per_atom": 13, "magnetic_order": "none"}, "notes_on_the_results": {"notes": ["By Löwdin's projections, Bi's p orbital along the axis of Vzz holds 1.29 electrons, and the two across it 1.28 each on average. These counts move charge from anions to cations, so they compare only between sites with like neighbours, and to about 0.03 electron. In our tests an imbalance of under 0.2 electron followed the gradient poorly.", "At La1, La2, La3, As, Te1 and Te2, a coarser mesh of k-points may change the gradient by up to a quarter, or by 0.04 × 10²¹ V/m² where it is small.", "Where the asymmetry is near 1, Vzz's sign and axis say little."]}, "run_times": {"this_property": ["r²SCAN+rVV10 single point with electric field gradients, 2 runs (12 atoms, 800 eV cutoff): 52 s (240 k-points) and 2.0 min (576 k-points) on 16 vCPUs (AMD EPYC).", "r²SCAN+rVV10 single point (12 atoms, 240 k-points): 33 s on 16 vCPUs (AMD EPYC).", "Together these used 54 vCPU-minutes."]}}